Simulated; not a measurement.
{"formula": "Ba3ZnIn4", "space_group": "Pmmn", "property": "electric field gradients and quadrupole couplings", "method": {"name": "r²SCAN", "program": "dft", "known_error": "In our tests on 74 crystals, 83 quadrupole couplings of various elements lay typically 10% from the measured ones, and within 25% four times in five, though small ones can be far off."}, "notes": ["The gradients are for atoms at rest. Vzz is the tensor's principal value of largest size. A coupling is the size of eQVzz/h, for the isotope's tabulated quadrupole moment Q (Stone, IAEA, INDC(NDS)-0833, 2021). A site's number counts its element's sites in the structure's order.", "Spin–orbit coupling is left out, which can move the gradients at and beside In. In our tests it moved some heavy elements' by next to nothing, and Bi's in Bi₂Se₃ by over half."], "caution": "Some of these results are doubtful; see the notes after them.", "values": {"sites": {"Ba1": {"Vzz_1e21_V_per_m2": 18.0, "asymmetry": 0.32, "isotope": "137Ba", "quadrupole_coupling_size_MHz": 102, "highest_NQR_line_MHz": 52.1}, "Ba2": {"Vzz_1e21_V_per_m2": -7.43, "asymmetry": 0.49, "isotope": "137Ba", "quadrupole_coupling_size_MHz": 42.4, "highest_NQR_line_MHz": 22.0}, "Zn": {"Vzz_1e21_V_per_m2": 4.63, "asymmetry": 1.0, "isotope": "67Zn", "quadrupole_coupling_size_MHz": 13.7, "highest_NQR_line_MHz": 3.61}, "In1": {"Vzz_1e21_V_per_m2": 4.97, "asymmetry": 0.61, "Vzz_axis": "along b", "isotope": "115In", "quadrupole_coupling_size_MHz": 92.9, "highest_NQR_line_MHz": 15.0}, "In2": {"Vzz_1e21_V_per_m2": 7.68, "asymmetry": 0.81, "Vzz_axis": "towards a neighbouring In", "isotope": "115In", "quadrupole_coupling_size_MHz": 143, "highest_NQR_line_MHz": 22.6}}}, "structure": {"origin_choice": 2, "cell": {"a": 6.46, "b": 13.107, "c": 6.585}, "sites": [["Ba", "2a", 0.25, 0.25, 0.0285], ["Ba", "4e", 0.25, 0.5071, 0.6892], ["Zn", "2b", 0.25, 0.75, 0.8276], ["In", "4e", 0.25, 0.6291, 0.1831], ["In", "4f", 0.0077, 0.25, 0.517]], "relaxed_in": "r²SCAN", "starting_structure": "a calculated one from the Alexandria database"}, "ground_state": {"method": "r²SCAN", "program": "dft", "energy_above_hull_meV_per_atom": 37, "magnetic_order": "none"}, "notes_on_the_results": {"notes": ["By Löwdin's projections, In1's p orbital along the axis of Vzz holds 0.73 electrons, and the two across it 0.81 each on average; In2's p orbital along the axis of Vzz holds 0.65 electrons, and the two across it 0.82 each on average. These counts move charge from anions to cations, so they compare only between sites with like neighbours, and to about 0.03 electron. In our tests an imbalance of under 0.2 electron followed the gradient poorly.", "At Ba1, Ba2 and Zn, a coarser mesh of k-points may change the gradient by up to a quarter, or by 0.04 × 10²¹ V/m² where it is small.", "Where the asymmetry is near 1, Vzz's sign and axis say little."]}, "run_times": {"this_property": ["r²SCAN single point with electric field gradients, 2 runs (16 atoms): 21 s (180 k-points) and 28 s (392 k-points) on 16 vCPUs (AMD EPYC).", "r²SCAN single point (16 atoms, 180 k-points): 23 s on 16 vCPUs (AMD EPYC).", "Together these used 19 vCPU-minutes."]}}